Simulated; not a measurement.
{"formula": "Sc3Pt2Sn3", "space_group": "P-62m", "property": "Mössbauer parameters", "of": {"nucleus": "119Sn"}, "method": {"name": "r²SCAN", "program": "dft", "known_error": "In our tests its isomer shifts missed 27 measured ones by 0.12 mm/s on average, and its splittings were typically a quarter off, and too large for tin(II)."}, "notes": ["The parameters are for atoms at rest. Velocities are for the γ ray of 23.87 keV. The splitting has the sign of eQVzz, for the excited level's tabulated quadrupole moment Q of −132 mb (Stone, IAEA, INDC(NDS)-0833, 2021).", "The isomer shift is against CaSnO₃ or SnO₂, from the density at the nucleus by a straight line that is fitted to the measured shifts of 27 sites. How well it ranks similar crystals hasn't been tested.", "Spin–orbit coupling is left out, which can move the gradients at and beside Pt and Sn. In our tests it moved some heavy elements' by next to nothing, and Bi's in Bi₂Se₃ by over half."], "structure": {"cell": {"a": 7.47, "c": 3.374}, "sites": [["Sc", "3f", 0.4018, 0, 0], ["Pt", "2d", "1/3", "2/3", 0.5], ["Sn", "3g", 0.751, 0, 0.5]], "relaxed_in": "r²SCAN", "starting_structure": "a calculated one from the Alexandria database"}, "values": {"sites": {"Sn": {"isomer_shift_mm_per_s": 1.92, "quadrupole_splitting_mm_per_s": 0.76, "Vzz_1e21_V_per_m2": -9.11, "asymmetry": 0.06, "Vzz_axis": "at right angles to c"}}}, "ground_state": {"method": "r²SCAN", "program": "dft", "energy_above_hull_meV_per_atom": 49, "magnetic_order": "none"}, "notes_on_the_results": {"notes": ["By Löwdin's projections, Sn's valence shell holds 1.46 s and 2.98 p electrons, of which the p orbital along the axis of Vzz holds 1.09 electrons, and the two across it 0.94 each on average. These counts move charge from anions to cations, so they compare only between sites with like neighbours, and to about 0.03 electron. In our tests an imbalance of under 0.2 electron followed the gradient poorly. In a few test crystals an s electron was worth about +3.6 mm/s of shift, and a p electron −0.4."]}, "run_times": {"this_property": ["r²SCAN single point with electric field gradients (8 atoms, 2,904 k-points): 14 s on 16 vCPUs (AMD EPYC).", "r²SCAN single point with electric field gradients (8 atoms, 1,539 k-points): 34 s on 4 vCPUs (AMD EPYC).", "r²SCAN single point (8 atoms, 735 k-points): 32 s on 4 vCPUs (AMD EPYC).", "Together these used 8.1 vCPU-minutes."]}}